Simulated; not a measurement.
{"material": "NbIr on AlGaSb₂(110)", "family": "metallic compounds on III–V and II–VI semiconductors", "design": {"semiconductor": "AlGaSb2", "face": "(110)", "contact": "NbIr"}, "name": "NbIr on AlGaSb₂(110)", "semiconductor": "AlGaSb2", "semiconductor_face": "(110)", "contact": "NbIr", "contact_structure": "relaxed from COD 2310164", "contact_space_group": "P4/mmm", "spin": "none, so any magnetic order is left out", "terminating_element": null, "segregated_element": null, "method": "Periodic cells of alternating semiconductor and contact, each with two interfaces and its own orientation of the contact, which takes the strain. The learned potential PET-MAD chose each cell's endings and arrangement. Our DFT code then relaxed all but the semiconductor's middle in r²SCAN (PAW, 480 eV). A barrier joins r²SCAN's Fermi level to the bulk's HSE06 band edges through the electrostatic potential in that middle, with spin–orbit coupling in the valence edge. It and the interface energy are means of the cell's two interfaces. The interface energy is against the bulk semiconductor and the strained contact, whose strain energy is the learned potential's, at the chemical potentials given, which are in the middle of any range that is left free, and against the pure element for any added atoms. That with no reservoir has each cell at the potentials that favour it least, of those that the two crystals allow with the difference between the two mixed elements held as given. A relaxation has settled once its forces are under 0.12 eV/Å and the next step promises under 0.03 eV, or once they are under 0.35 eV/Å and two steps have gained under 0.03 eV.", "check_against_measurements": {"summary": "This method failed its comparison with measurements on such contacts. Against 47 published barriers of cleanly laid contacts on III–V crystals, nearly all pure metals and two on an antimony-covered face, it was 0.30 eV off (root mean square), and 0.19 eV too low on average. The difference between two contacts on one crystal was 0.22 eV off, which is worse than the 0.17 eV of predicting none, though the difference between two semiconductors under one metal did beat that. These compounds, the ordered alloys and interface energies are unchecked. So these values are this method's, and aren't known to be a real contact's.", "properties": {}}, "notes": ["every interface is clean and at 0 K; the search lets the outer 3 to 4 Å of each crystal mix, which for a reactive metal can take up most or all of the contact, as that may be only 11 Å thick", "the search is short and can miss the lowest arrangement, and the barriers have no image lowering or band bending", "the k-mesh is shifted to leave out the zone's centre, so states at a band's very edge aren't sampled; a negative barrier means that the Fermi level lies in the band, and its size is rough", "VASP supplied the band edges' small steps from the k-mesh to the true extrema, and the spin–orbit shift", "the two mixed elements' chemical potentials differ as the energies of formation of AlSb and GaSb do, or as nearly as the contact allows", "AlGaSb₂ is an ordered crystal, which stands for the alloy with equal parts", "a parent compound's calculated gap is 0.2 to 0.4 eV too narrow, so this crystal's is probably narrower than the real alloy's"], "electron_barrier_eV": 0.56, "hole_barrier_eV": 0.28, "hse06_band_gap_eV": 0.85, "interface_energy_J_per_m2": 0.63, "interface_energy_with_no_reservoir_J_per_m2": 1.2, "values_are": "means over the cells", "cells_without_a_result": 0, "barrier_standard_error_eV": 0.13, "barrier_standard_error_is": "from these cells' scatter", "chemical_potentials_against_the_elements_eV": {"Al": -0.3, "Ga": -0.23, "Sb": -0.23, "Nb": -0.59, "Ir": -0.59}, "cells": [{"contact_face": "(111)", "contact_strains_percent": [1.4, -0.2], "area_angstrom2": 53.6, "formula": "Al13Ga13Ir25Nb21Sb22", "electron_barrier_eV": 0.44, "hole_barrier_eV": 0.41, "interface_energy_J_per_m2": 0.7, "k_mesh": [4, 4, 1], "largest_force_eV_per_angstrom": 0.116, "relaxation_settled": true, "thickest_mixed_layer_angstrom": 0.2, "contact_atoms": 46, "contact_atoms_over_3.6_angstrom_from_the_semiconductors": 28, "structure_from_the_learned_potential": {"lattice_angstrom": [[4.358, 6.152, 0.0], [-4.358, 6.152, 0.0], [0.774, -3.451, 38.596]], "species": ["Nb", "Nb", "Nb", "Ir", "Ir", "Ir", "Nb", "Nb", "Nb", "Ir", "Ir", "Ir", "Ga", "Ga", "Ir", "Al", "Al", "Al", "Sb", "Sb", "Sb", "Sb", "Ga", "Ga", "Sb", "Al", "Sb", "Al", "Ga", "Sb", "Ga", "Sb", "Sb", "Al", "Sb", "Al", "Ga", "Sb", "Ga", "Sb", "Sb", "Al", "Sb", "Al", "Ga", "Sb", "Ga", "Sb", "Sb", "Al", "Sb", "Al", "Ga", "Sb", "Ga", "Sb", "Sb", "Ga", "Sb", "Al", "Al", "Ir", "Ir", "Ir", "Nb", "Nb", "Nb", "Ir", "Ir", "Ir", "Nb", "Nb", "Nb", "Ir", "Ir", "Ir", "Nb", "Nb", "Nb", "Ir", "Ir", "Ir", "Nb", "Nb", "Nb", "Ir", "Ir", "Ir", "Nb", "Nb", "Nb", "Ir", "Ir", "Ir"], "cartesian_positions_angstrom": [[2.087, 7.382, -15.133], [-2.23, 5.504, -15.156], [2.068, 3.396, -15.077], [0.426, 1.318, -14.224], [0.518, 9.478, -14.23], [0.402, 5.447, -14.112], [3.197, 5.283, -13.382], [-1.297, 3.306, -13.204], [-1.252, 7.721, -13.185], [-2.82, 5.408, -12.588], [1.542, 7.397, -12.324], [1.262, 3.384, -12.283], [-0.09, 1.251, -11.733], [-0.451, 5.694, -11.662], [-0.248, 9.58, -11.582], [2.158, 5.4, -10.843], [1.721, 8.736, -10.242], [-1.982, 8.672, -10.175], [0.398, 11.542, -9.923], [-0.057, 4.096, -9.58], [2.084, 7.748, -7.701], [-2.081, 7.716, -7.657], [0.02, 6.074, -7.624], [-0.002, 0.201, -7.453], [0.0, 10.772, -5.448], [2.179, 3.076, -5.448], [0.0, 4.62, -5.448], [-2.179, 3.076, -5.448], [4.358, 6.152, -3.269], [-2.179, 7.684, -3.269], [0.0, 6.152, -3.269], [2.179, 7.684, -3.269], [0.0, 10.772, -1.09], [2.179, 3.076, -1.09], [0.0, 4.62, -1.09], [-2.179, 3.076, -1.09], [4.358, 6.152, 1.09], [-2.179, 7.684, 1.09], [0.0, 6.152, 1.09], [2.179, 7.684, 1.09], [0.0, 10.772, 3.269], [2.179, 3.076, 3.269], [0.0, 4.62, 3.269], [-2.179, 3.076, 3.269], [4.358, 6.152, 5.448], [-2.179, 7.684, 5.448], [0.0, 6.152, 5.448], [2.179, 7.684, 5.448], [-0.035, 10.602, 7.473], [-2.086, 3.168, 7.547], [0.05, 4.722, 7.73], [2.094, 2.986, 7.709], [-0.073, 12.166, 9.529], [2.286, 7.763, 9.677], [-0.009, 6.414, 9.874], [-2.372, 7.66, 9.973], [-0.779, 10.478, 11.668], [-1.048, 1.964, 12.088], [0.438, 6.09, 12.556], [1.444, 2.134, 12.745], [1.402, 9.898, 12.98], [4.269, 6.153, 13.571], [-0.466, 3.89, 13.712], [-0.601, 8.247, 13.855], [2.249, 4.428, 14.341], [-2.023, 6.036, 14.424], [2.2, 7.703, 14.515], [0.908, 2.032, 15.337], [0.84, 10.14, 15.418], [0.412, 6.043, 15.658], [-0.936, 8.361, 16.433], [3.452, 6.072, 16.272], [-0.921, 3.735, 16.374], [-2.349, 6.065, 17.071], [1.721, 4.048, 17.213], [1.691, 8.094, 17.248], [0.127, 10.377, 18.146], [0.139, 1.805, 18.1], [0.108, 6.029, 18.301], [-1.57, 8.14, 19.019], [2.7, 6.072, 19.035], [-1.589, 3.995, 18.999], [-3.312, 6.103, 19.92], [1.034, 3.898, 19.973], [1.046, 8.213, 19.965], [-0.689, 10.174, 20.831], [-0.708, 1.961, 20.817], [-0.663, 6.073, 20.839], [-2.436, 8.062, 21.752], [1.936, 6.026, 21.66], [-2.427, 4.13, 21.707], [-4.235, 6.081, 22.743], [0.207, 4.022, 22.69], [0.259, 8.109, 22.63]]}, "structure_relaxed_in_r2scan": {"lattice_angstrom": [[4.358, 6.152, 0.0], [-4.358, 6.152, 0.0], [0.761, -3.29, 38.524]], "species": ["Nb", "Nb", "Nb", "Ir", "Ir", "Ir", "Nb", "Nb", "Nb", "Ir", "Ir", "Ir", "Ga", "Ga", "Ir", "Al", "Al", "Al", "Sb", "Sb", "Sb", "Sb", "Ga", "Ga", "Sb", "Al", "Sb", "Al", "Ga", "Sb", "Ga", "Sb", "Sb", "Al", "Sb", "Al", "Ga", "Sb", "Ga", "Sb", "Sb", "Al", "Sb", "Al", "Ga", "Sb", "Ga", "Sb", "Sb", "Al", "Sb", "Al", "Ga", "Sb", "Ga", "Sb", "Sb", "Ga", "Sb", "Al", "Al", "Ir", "Ir", "Ir", "Nb", "Nb", "Nb", "Ir", "Ir", "Ir", "Nb", "Nb", "Nb", "Ir", "Ir", "Ir", "Nb", "Nb", "Nb", "Ir", "Ir", "Ir", "Nb", "Nb", "Nb", "Ir", "Ir", "Ir", "Nb", "Nb", "Nb", "Ir", "Ir", "Ir"], "cartesian_positions_angstrom": [[2.031, 7.297, -15.063], [-2.271, 5.126, -15.241], [2.015, 3.394, -15.101], [0.594, 1.158, -14.352], [0.342, 9.356, -14.15], [0.293, 5.255, -14.112], [3.251, 5.374, -13.345], [-1.302, 2.957, -13.251], [-1.206, 7.47, -13.095], [-2.661, 5.195, -12.654], [1.402, 7.22, -12.237], [1.34, 3.22, -12.47], [0.184, 1.098, -11.714], [-0.346, 5.289, -11.624], [-0.326, 9.544, -11.543], [2.271, 5.222, -10.8], [1.532, 8.557, -10.193], [-2.098, 8.67, -10.139], [0.776, 11.348, -9.912], [0.131, 4.121, -9.326], [2.089, 7.741, -7.673], [-2.119, 7.677, -7.636], [0.017, 6.127, -7.56], [-0.039, 0.131, -7.553], [0.0, 10.772, -5.448], [2.179, 3.076, -5.448], [0.0, 4.62, -5.448], [-2.179, 3.076, -5.448], [4.358, 6.152, -3.269], [-2.179, 7.684, -3.269], [0.0, 6.152, -3.269], [2.179, 7.684, -3.269], [0.0, 10.772, -1.09], [2.179, 3.076, -1.09], [0.0, 4.62, -1.09], [-2.179, 3.076, -1.09], [4.358, 6.152, 1.09], [-2.179, 7.684, 1.09], [0.0, 6.152, 1.09], [2.179, 7.684, 1.09], [0.0, 10.772, 3.269], [2.179, 3.076, 3.269], [0.0, 4.62, 3.269], [-2.179, 3.076, 3.269], [4.358, 6.152, 5.448], [-2.179, 7.684, 5.448], [0.0, 6.152, 5.448], [2.179, 7.684, 5.448], [-0.008, 10.59, 7.466], [-2.043, 3.168, 7.546], [0.086, 4.734, 7.71], [2.118, 2.978, 7.699], [-0.044, 12.192, 9.493], [2.319, 7.77, 9.673], [0.034, 6.412, 9.852], [-2.338, 7.655, 9.961], [-0.838, 10.522, 11.696], [-1.058, 1.996, 12.101], [0.441, 6.103, 12.521], [1.421, 2.111, 12.704], [1.408, 10.033, 12.953], [4.295, 6.187, 13.558], [-0.507, 3.956, 13.722], [-0.556, 8.295, 13.768], [2.19, 4.434, 14.292], [-1.998, 6.136, 14.377], [2.143, 7.756, 14.481], [0.76, 2.049, 15.351], [0.774, 10.205, 15.389], [0.39, 6.094, 15.662], [-1.033, 8.457, 16.355], [3.38, 6.074, 16.229], [-1.008, 3.81, 16.307], [-2.433, 6.122, 17.032], [1.598, 4.088, 17.201], [1.644, 8.135, 17.193], [0.055, 10.356, 18.084], [0.071, 1.83, 18.054], [0.029, 6.154, 18.29], [-1.657, 8.182, 18.958], [2.65, 6.094, 18.986], [-1.584, 4.036, 18.901], [-3.39, 6.13, 19.786], [0.988, 3.993, 20.009], [0.987, 8.188, 19.908], [-0.755, 10.195, 20.769], [-0.757, 1.981, 20.744], [-0.791, 6.111, 20.822], [-2.515, 8.229, 21.721], [1.849, 5.985, 21.655], [-2.516, 4.064, 21.477], [-4.169, 6.054, 22.603], [-0.031, 4.027, 22.734], [0.194, 8.135, 22.569]]}}, {"contact_face": "(001)", "contact_strains_percent": [2.2, -3.8], "area_angstrom2": 80.4, "formula": "Al23Ga22Ir40Nb30Sb42", "electron_barrier_eV": 0.69, "hole_barrier_eV": 0.15, "interface_energy_J_per_m2": 0.55, "k_mesh": [4, 2, 1], "largest_force_eV_per_angstrom": 0.059, "relaxation_settled": true, "thickest_mixed_layer_angstrom": 0.0, "contact_atoms": 70, "contact_atoms_over_3.6_angstrom_from_the_semiconductors": 41, "structure_from_the_learned_potential": {"lattice_angstrom": [[0.0, 6.152, 0.0], [-13.075, 0.0, 0.0], [4.608, 0.311, 43.654]], "species": ["Nb", "Nb", "Nb", "Nb", "Nb", "Nb", "Nb", "Nb", "Nb", "Nb", "Ir", "Ir", "Ir", "Ir", "Ir", "Ir", "Ir", "Ir", "Ir", "Ir", "Al", "Al", "Ga", "Al", "Ga", "Sb", "Sb", "Sb", "Sb", "Ga", "Sb", "Sb", "Ga", "Sb", "Al", "Al", "Sb", "Sb", "Al", "Ga", "Sb", "Sb", "Ga", "Ga", "Sb", "Sb", "Al", "Sb", "Al", "Sb", "Al", "Ga", "Sb", "Ga", "Sb", "Ga", "Sb", "Sb", "Al", "Sb", "Al", "Sb", "Al", "Ga", "Sb", "Ga", "Sb", "Ga", "Sb", "Sb", "Al", "Sb", "Al", "Sb", "Al", "Ga", "Sb", "Ga", "Sb", "Ga", "Sb", "Sb", "Al", "Sb", "Al", "Sb", "Al", "Ga", "Sb", "Sb", "Ga", "Ga", "Sb", "Al", "Al", "Sb", "Sb", "Sb", "Sb", "Sb", "Sb", "Ga", "Ga", "Ga", "Al", "Al", "Al", "Ir", "Ir", "Ir", "Ir", "Ir", "Ir", "Ir", "Ir", "Ir", "Ir", "Nb", "Nb", "Nb", "Nb", "Nb", "Nb", "Nb", "Nb", "Nb", "Nb", "Ir", "Ir", "Ir", "Ir", "Ir", "Ir", "Ir", "Ir", "Ir", "Ir", "Nb", "Nb", "Nb", "Nb", "Nb", "Nb", "Nb", "Nb", "Nb", "Nb", "Ir", "Ir", "Ir", "Ir", "Ir", "Ir", "Ir", "Ir", "Ir", "Ir"], "cartesian_positions_angstrom": [[-2.875, 0.435, -17.97], [-1.545, 4.085, -17.925], [-4.304, 2.844, -17.926], [-5.606, 5.32, -17.895], [-11.976, 5.291, -17.884], [-8.269, 4.053, -17.859], [-0.2, 1.58, -17.872], [-6.929, 1.636, -17.829], [-10.766, 2.815, -17.812], [-9.468, 0.388, -17.806], [-3.569, 4.728, -16.154], [-2.292, 2.273, -16.122], [-4.837, 0.996, -16.022], [-0.986, 5.899, -16.005], [-7.473, 5.869, -15.97], [-12.746, 3.46, -15.963], [-6.175, 3.491, -15.971], [-10.116, 4.66, -15.815], [-11.456, 0.938, -15.806], [-8.773, 2.242, -15.78], [-0.508, 1.741, -14.451], [-6.679, 1.478, -14.419], [-2.958, 0.286, -14.421], [-10.815, 2.777, -14.318], [-9.401, 0.373, -14.274], [-4.139, 3.069, -14.232], [-12.348, 5.206, -14.073], [-7.91, 4.101, -13.964], [-1.91, 1.46, -12.127], [-8.641, 0.17, -11.778], [-6.221, 1.18, -11.773], [-10.764, 1.824, -11.737], [-12.789, 0.133, -11.588], [-4.412, 4.81, -10.117], [-2.33, 3.112, -9.945], [-6.438, 3.09, -9.887], [-8.666, 4.628, -9.744], [-0.038, 4.55, -9.667], [-10.86, 3.205, -9.523], [-4.355, 6.051, -7.738], [-2.239, 1.579, -7.693], [-6.468, 1.572, -7.65], [-8.624, 0.032, -7.6], [-0.071, 0.047, -7.584], [-10.878, 1.469, -7.551], [-8.716, 4.62, -5.448], [-10.896, 3.076, -5.448], [-4.358, 4.62, -5.448], [-6.537, 3.076, -5.448], [0.0, 4.62, -5.448], [-2.179, 3.076, -5.448], [-8.716, 0.0, -3.269], [-10.896, 1.532, -3.269], [-4.358, 0.0, -3.269], [-6.537, 1.532, -3.269], [0.0, 0.0, -3.269], [-2.179, 1.532, -3.269], [-8.716, 4.62, -1.09], [-10.896, 3.076, -1.09], [-4.358, 4.62, -1.09], [-6.537, 3.076, -1.09], [0.0, 4.62, -1.09], [-2.179, 3.076, -1.09], [-8.716, 0.0, 1.09], [-10.896, 1.532, 1.09], [-4.358, 0.0, 1.09], [-6.537, 1.532, 1.09], [0.0, 0.0, 1.09], [-2.179, 1.532, 1.09], [-8.716, 4.62, 3.269], [-10.896, 3.076, 3.269], [-4.358, 4.62, 3.269], [-6.537, 3.076, 3.269], [0.0, 4.62, 3.269], [-2.179, 3.076, 3.269], [-8.716, 0.0, 5.448], [-10.896, 1.532, 5.448], [-4.358, 0.0, 5.448], [-6.537, 1.532, 5.448], [0.0, 0.0, 5.448], [-2.179, 1.532, 5.448], [-4.374, 4.577, 7.597], [-2.14, 3.105, 7.588], [-13.012, 4.591, 7.607], [-6.594, 3.098, 7.616], [-8.767, 4.638, 7.672], [-10.883, 2.97, 7.706], [-4.336, 0.103, 9.649], [-2.067, 1.407, 9.633], [-6.592, 1.503, 9.765], [-12.832, 6.146, 9.768], [-8.92, 0.127, 9.822], [-10.933, 1.791, 10.099], [-6.561, 3.356, 11.65], [-2.205, 3.133, 11.578], [-4.3, 4.728, 11.826], [-13.061, 4.49, 11.985], [-8.698, 4.833, 12.11], [-2.225, 1.926, 14.06], [-11.104, 0.795, 14.127], [-6.413, 3.029, 14.319], [-0.857, 5.575, 14.276], [-4.956, 0.6, 14.477], [-7.64, 5.795, 14.436], [-12.564, 3.241, 14.493], [-3.614, 4.449, 14.464], [-9.949, 4.317, 14.565], [-0.26, 1.313, 15.89], [-4.204, 2.541, 15.935], [-1.584, 3.779, 15.91], [-2.869, 6.256, 15.932], [-5.566, 4.957, 16.047], [-12.003, 5.077, 16.028], [-10.71, 2.548, 16.102], [-6.859, 1.278, 16.188], [-8.13, 3.758, 16.193], [-9.433, 6.277, 16.181], [-3.508, 4.395, 17.925], [-12.766, 3.166, 17.922], [-2.227, 1.945, 17.923], [-0.976, 5.625, 17.934], [-4.779, 0.687, 17.959], [-10.158, 4.435, 18.013], [-6.055, 3.122, 18.025], [-11.497, 0.742, 18.018], [-8.782, 1.938, 18.044], [-7.429, 5.567, 18.058], [-0.305, 1.324, 19.94], [-12.08, 5.008, 19.925], [-10.763, 2.553, 19.934], [-2.878, 6.241, 19.916], [-1.59, 3.777, 19.914], [-6.795, 1.306, 19.944], [-5.472, 5.004, 19.933], [-4.166, 2.542, 19.938], [-9.445, 6.236, 19.935], [-8.125, 3.764, 19.944], [-0.944, 5.616, 21.889], [-12.716, 3.166, 21.888], [-11.422, 0.704, 21.879], [-3.529, 4.395, 21.878], [-2.239, 1.93, 21.896], [-7.46, 5.613, 21.865], [-6.141, 3.153, 21.874], [-4.834, 0.692, 21.879], [-10.104, 4.399, 21.878], [-8.788, 1.926, 21.877], [-0.304, 1.31, 23.834], [-12.049, 5.01, 23.839], [-10.72, 2.558, 23.83], [-2.917, 6.233, 23.855], [-1.616, 3.773, 23.845], [-6.792, 1.304, 23.813], [-5.503, 4.994, 23.816], [-4.213, 2.534, 23.831], [-9.401, 6.234, 23.804], [-8.094, 3.768, 23.808]]}, "structure_relaxed_in_r2scan": {"lattice_angstrom": [[0.0, 6.152, 0.0], [-13.075, 0.0, 0.0], [4.626, 0.291, 43.696]], "species": ["Nb", "Nb", "Nb", "Nb", "Nb", "Nb", "Nb", "Nb", "Nb", "Nb", "Ir", "Ir", "Ir", "Ir", "Ir", "Ir", "Ir", "Ir", "Ir", "Ir", "Al", "Al", "Ga", "Al", "Ga", "Sb", "Sb", "Sb", "Sb", "Ga", "Sb", "Sb", "Ga", "Sb", "Al", "Al", "Sb", "Sb", "Al", "Ga", "Sb", "Sb", "Ga", "Ga", "Sb", "Sb", "Al", "Sb", "Al", "Sb", "Al", "Ga", "Sb", "Ga", "Sb", "Ga", "Sb", "Sb", "Al", "Sb", "Al", "Sb", "Al", "Ga", "Sb", "Ga", "Sb", "Ga", "Sb", "Sb", "Al", "Sb", "Al", "Sb", "Al", "Ga", "Sb", "Ga", "Sb", "Ga", "Sb", "Sb", "Al", "Sb", "Al", "Sb", "Al", "Ga", "Sb", "Sb", "Ga", "Ga", "Sb", "Al", "Al", "Sb", "Sb", "Sb", "Sb", "Sb", "Sb", "Ga", "Ga", "Ga", "Al", "Al", "Al", "Ir", "Ir", "Ir", "Ir", "Ir", "Ir", "Ir", "Ir", "Ir", "Ir", "Nb", "Nb", "Nb", "Nb", "Nb", "Nb", "Nb", "Nb", "Nb", "Nb", "Ir", "Ir", "Ir", "Ir", "Ir", "Ir", "Ir", "Ir", "Ir", "Ir", "Nb", "Nb", "Nb", "Nb", "Nb", "Nb", "Nb", "Nb", "Nb", "Nb", "Ir", "Ir", "Ir", "Ir", "Ir", "Ir", "Ir", "Ir", "Ir", "Ir"], "cartesian_positions_angstrom": [[-2.904, 0.474, -18.009], [-1.606, 4.109, -17.906], [-4.337, 2.831, -17.982], [-5.606, 5.336, -17.884], [-11.995, 5.332, -17.97], [-8.261, 4.078, -17.936], [-0.237, 1.611, -17.875], [-6.931, 1.671, -17.854], [-10.782, 2.846, -17.848], [-9.444, 0.42, -17.829], [-3.593, 4.734, -16.175], [-2.336, 2.285, -16.103], [-4.844, 1.022, -16.027], [-0.992, 5.936, -16.032], [-7.503, 5.887, -15.994], [-12.756, 3.506, -16.008], [-6.204, 3.511, -15.966], [-10.142, 4.694, -15.877], [-11.482, 0.971, -15.858], [-8.784, 2.286, -15.831], [-0.528, 1.798, -14.488], [-6.7, 1.478, -14.438], [-2.969, 0.256, -14.436], [-10.83, 2.804, -14.352], [-9.419, 0.411, -14.347], [-4.158, 3.101, -14.243], [-12.368, 5.252, -14.089], [-7.96, 4.135, -13.962], [-1.877, 1.417, -12.138], [-8.61, 0.142, -11.723], [-6.205, 1.158, -11.787], [-10.764, 1.795, -11.777], [-12.764, 0.084, -11.57], [-4.384, 4.764, -10.078], [-2.276, 3.078, -9.949], [-6.44, 3.069, -9.886], [-8.664, 4.598, -9.705], [-0.006, 4.516, -9.654], [-10.835, 3.143, -9.514], [-4.351, 6.05, -7.724], [-2.239, 1.561, -7.694], [-6.462, 1.561, -7.646], [-8.617, 0.032, -7.581], [-0.069, 0.031, -7.582], [-10.878, 1.435, -7.533], [-8.716, 4.62, -5.448], [-10.896, 3.076, -5.448], [-4.358, 4.62, -5.448], [-6.537, 3.076, -5.448], [0.0, 4.62, -5.448], [-2.179, 3.076, -5.448], [-8.716, 0.0, -3.269], [-10.896, 1.532, -3.269], [-4.358, 0.0, -3.269], [-6.537, 1.532, -3.269], [0.0, 0.0, -3.269], [-2.179, 1.532, -3.269], [-8.716, 4.62, -1.09], [-10.896, 3.076, -1.09], [-4.358, 4.62, -1.09], [-6.537, 3.076, -1.09], [0.0, 4.62, -1.09], [-2.179, 3.076, -1.09], [-8.716, 0.0, 1.09], [-10.896, 1.532, 1.09], [-4.358, 0.0, 1.09], [-6.537, 1.532, 1.09], [0.0, 0.0, 1.09], [-2.179, 1.532, 1.09], [-8.716, 4.62, 3.269], [-10.896, 3.076, 3.269], [-4.358, 4.62, 3.269], [-6.537, 3.076, 3.269], [0.0, 4.62, 3.269], [-2.179, 3.076, 3.269], [-8.716, 0.0, 5.448], [-10.896, 1.532, 5.448], [-4.358, 0.0, 5.448], [-6.537, 1.532, 5.448], [0.0, 0.0, 5.448], [-2.179, 1.532, 5.448], [-4.369, 4.582, 7.592], [-2.125, 3.114, 7.581], [-12.998, 4.605, 7.609], [-6.586, 3.094, 7.62], [-8.764, 4.643, 7.67], [-10.881, 2.976, 7.699], [-4.317, 0.108, 9.629], [-2.051, 1.404, 9.618], [-6.576, 1.504, 9.777], [-12.821, 6.159, 9.767], [-8.903, 0.143, 9.798], [-10.915, 1.81, 10.108], [-6.538, 3.378, 11.638], [-2.194, 3.107, 11.563], [-4.267, 4.735, 11.804], [-13.071, 4.486, 11.985], [-8.694, 4.861, 12.096], [-2.252, 1.92, 14.068], [-11.124, 0.779, 14.15], [-6.436, 3.052, 14.307], [-0.886, 5.553, 14.289], [-4.987, 0.597, 14.488], [-7.647, 5.869, 14.408], [-12.569, 3.242, 14.485], [-3.62, 4.477, 14.485], [-9.939, 4.276, 14.552], [-0.271, 1.313, 15.887], [-4.22, 2.536, 15.933], [-1.602, 3.769, 15.933], [-2.876, 6.272, 15.994], [-5.579, 4.965, 16.07], [-12.002, 5.066, 16.028], [-10.724, 2.541, 16.109], [-6.854, 1.299, 16.206], [-8.127, 3.775, 16.175], [-9.44, 6.261, 16.154], [-3.522, 4.404, 17.935], [-12.744, 3.161, 17.909], [-2.239, 1.945, 17.98], [-0.98, 5.61, 17.945], [-4.807, 0.699, 17.974], [-10.137, 4.444, 18.018], [-6.072, 3.15, 18.06], [-11.491, 0.718, 18.05], [-8.787, 1.938, 18.006], [-7.426, 5.579, 18.084], [-0.301, 1.324, 19.923], [-12.071, 5.004, 19.927], [-10.756, 2.555, 19.924], [-2.888, 6.24, 19.931], [-1.586, 3.78, 19.926], [-6.806, 1.318, 19.964], [-5.479, 5.008, 19.966], [-4.177, 2.547, 19.948], [-9.448, 6.238, 19.94], [-8.128, 3.769, 19.952], [-0.921, 5.628, 21.868], [-12.69, 3.167, 21.904], [-11.398, 0.707, 21.883], [-3.533, 4.396, 21.904], [-2.226, 1.937, 21.878], [-7.483, 5.614, 21.9], [-6.169, 3.16, 21.9], [-4.852, 0.699, 21.897], [-10.096, 4.411, 21.884], [-8.799, 1.929, 21.894], [-0.306, 1.309, 23.828], [-12.053, 5.013, 23.854], [-10.724, 2.564, 23.846], [-2.9, 6.242, 23.837], [-1.6, 3.779, 23.841], [-6.8, 1.318, 23.842], [-5.5, 5.011, 23.839], [-4.205, 2.542, 23.836], [-9.405, 6.247, 23.839], [-8.112, 3.774, 23.838]]}}], "notes_on_the_results": {"notes": ["the search could add or remove atoms at the chemical potentials given, as if from a reservoir, and the interface energy includes what that gained; had the two crystals been their only source, with pure elements left over or the alloy's proportions shifted, the same cells would give 1.20 J/m², or less if those elements reacted in turn"]}, "run_times": ["structure search with the learned potential PET-MAD, 3 runs (94 to 157 atoms): 408 to 713 s each on 16 vCPUs (Intel Xeon).", "r²SCAN relaxation in our DFT code, 2 runs (94 to 157 atoms): 173 to 1,065 s each on 16 vCPUs (AMD EPYC, Intel Xeon).", "r²SCAN single point in our DFT code (94 atoms): 552 s on 16 vCPUs (Intel Xeon).", "r²SCAN single point in our DFT code (157 atoms): 349 s on 16 vCPUs (AMD EPYC)."]}